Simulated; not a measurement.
{"series": "Ti on In in In₂O₃", "what_changes": "the dopant's concentration, and with it the shape of its ordered array", "about": "These values are gathered from the members' own records, and the series may have further members that aren't given here. A pair of members is compared in the methods that have both. The methods disagree on it if two put it in opposite orders, each by more than any stated margin, and it's otherwise too close to tell if one is within that margin. Signs are counted likewise. A percentage is null where the mean size is within the margin. Agreement between methods doesn't show that they're right.", "quantities": [{"quantity": "free electrons for each dopant, with holes negative", "methods_and_checks": ["Plane-wave PAW calculations in VASP 6.6.1 (our patched build) of ordered supercells with the undoped lattice, on r²SCAN's structures (with rVV10 in a layered host), with no spin–orbit coupling. Our own script unfolds their bands onto the host's."], "members": [{"member": "1.56% of the In sites (4.8×10²⁰ cm⁻³)", "note": "It takes the site In 24d, beside 6 O. Another site or form lies close, and the other methods might prefer it. ", "r²SCAN": 1.0, "LAK": 1.0}, {"member": "3.12% of the In sites (9.5×10²⁰ cm⁻³)", "note": "It takes the site In 24d, beside 6 O. Another site or form lies close, and the other methods might prefer it. ", "HSE06": 1.0, "r²SCAN": 1.0, "LAK": 1.0}, {"member": "6.25% of the In sites (1.9×10²¹ cm⁻³)", "note": "It takes the site In 24d, beside 6 O. Another site or form lies close, and the other methods might prefer it. In TASK its own states pin the Fermi level, so its carriers are a rough estimate, which is very sensitive to its bonds and the k-mesh. In r²SCAN and LAK it mixes so much with the band that its mass is rough.", "HSE06": 1.0, "r²SCAN": 1.0, "LAK": 1.0}]}, {"quantity": "the change in the gap between the host's band edges, at the undoped lattice, in eV", "methods_and_checks": ["Plane-wave PAW calculations in VASP 6.6.1 (our patched build) of ordered supercells with the undoped lattice, on r²SCAN's structures (with rVV10 in a layered host), with no spin–orbit coupling. Our own script unfolds their bands onto the host's. None of these functionals has the carriers' dynamical screening, which narrows a real doped crystal's gap, and only the hybrid has part of their exchange. The gap's narrowing by carriers missed our check: for Si in β-Ga₂O₃ and Zn in GaAs, HSE06 gave only about 12% of that inferred from measurements, and the meta-GGAs about 5%. For 11 isovalent dopants in tetrahedral hosts and In₂O₃, HSE06's change of gap, with the lattice free, always had the measured sign, and a median error of 0.02 eV, or 18% (15 to 34% in the meta-GGAs). It missed our check on the differences between one host's dopants. The array's shape matters. For 147 dopants in two shapes of cell, scaled to one concentration, r²SCAN's change of gap differed by a median of 0.012 eV (28% of it), and for one in ten by over 0.04 eV, or more than its own size. The edges are the host's own, at 0.19 of the way from Γ to H and at Γ, and each is the mean of any states that the dopant splits, at one k-point of the cell. Its own states, a split-off one or another valley may lie further into the gap."], "members": [{"member": "1.56% of the In sites (4.8×10²⁰ cm⁻³)", "note": "It takes the site In 24d, beside 6 O. Another site or form lies close, and the other methods might prefer it. ", "r²SCAN": 0.035, "TASK": 0.017, "LAK": 0.039}, {"member": "3.12% of the In sites (9.5×10²⁰ cm⁻³)", "note": "It takes the site In 24d, beside 6 O. Another site or form lies close, and the other methods might prefer it. ", "HSE06": -0.015, "r²SCAN": 0.075, "TASK": 0.035, "LAK": 0.073}, {"member": "6.25% of the In sites (1.9×10²¹ cm⁻³)", "note": "It takes the site In 24d, beside 6 O. Another site or form lies close, and the other methods might prefer it. In TASK its own states pin the Fermi level, so its carriers are a rough estimate, which is very sensitive to its bonds and the k-mesh. In r²SCAN and LAK it mixes so much with the band that its mass is rough.", "HSE06": 0.002, "r²SCAN": 0.166, "TASK": 0.095, "LAK": 0.17}], "agreement": {"margin": 0.01, "all methods": {"on_each_member's_sign": {"agree": 1, "disagree": 1, "too_close_to_tell": 1}, "on_each_pair's_order": {"agree": 3, "disagree": 0}}, "TASK against r²SCAN": {"on_each_member's_sign": {"agree": 3, "disagree": 0}, "on_each_pair's_order": {"agree": 3, "disagree": 0}, "mean_difference": -0.043, "mean_absolute_difference_as_percent_of_the_mean_size": 46.7, "mean_absolute_difference_in_changes_between_members_as_percent_of_their_mean_size": 40.5}, "LAK against r²SCAN": {"on_each_member's_sign": {"agree": 3, "disagree": 0}, "on_each_pair's_order": {"agree": 3, "disagree": 0}, "mean_difference": 0.002, "mean_absolute_difference_as_percent_of_the_mean_size": 3.6, "mean_absolute_difference_in_changes_between_members_as_percent_of_their_mean_size": 4.6}, "HSE06 against r²SCAN": {"on_each_member's_sign": {"agree": 0, "disagree": 1, "too_close_to_tell": 1}, "on_each_pair's_order": {"agree": 1, "disagree": 0}, "mean_difference": -0.127, "mean_absolute_difference_as_percent_of_the_mean_size": 105.4, "mean_absolute_difference_in_changes_between_members_as_percent_of_their_mean_size": 81.3}}}, {"quantity": "the change in the gap once the lattice is free, in eV", "methods_and_checks": ["Plane-wave PAW calculations in VASP 6.6.1 (our patched build) of ordered supercells with the undoped lattice, on r²SCAN's structures (with rVV10 in a layered host), with no spin–orbit coupling. Our own script unfolds their bands onto the host's. None of these functionals has the carriers' dynamical screening, which narrows a real doped crystal's gap, and only the hybrid has part of their exchange. The gap's narrowing by carriers missed our check: for Si in β-Ga₂O₃ and Zn in GaAs, HSE06 gave only about 12% of that inferred from measurements, and the meta-GGAs about 5%. For 11 isovalent dopants in tetrahedral hosts and In₂O₃, HSE06's change of gap, with the lattice free, always had the measured sign, and a median error of 0.02 eV, or 18% (15 to 34% in the meta-GGAs). It missed our check on the differences between one host's dopants. The array's shape matters. For 147 dopants in two shapes of cell, scaled to one concentration, r²SCAN's change of gap differed by a median of 0.012 eV (28% of it), and for one in ten by over 0.04 eV, or more than its own size. The edges are the host's own, at 0.19 of the way from Γ to H and at Γ, and each is the mean of any states that the dopant splits, at one k-point of the cell. Its own states, a split-off one or another valley may lie further into the gap. To that is added the undoped host's change of gap, in r²SCAN, under the strain that would free the doped cell."], "members": [{"member": "1.56% of the In sites (4.8×10²⁰ cm⁻³)", "note": "It takes the site In 24d, beside 6 O. Another site or form lies close, and the other methods might prefer it. ", "r²SCAN": 0.041, "TASK": 0.023, "LAK": 0.045}, {"member": "3.12% of the In sites (9.5×10²⁰ cm⁻³)", "note": "It takes the site In 24d, beside 6 O. Another site or form lies close, and the other methods might prefer it. ", "HSE06": -0.001, "r²SCAN": 0.089, "TASK": 0.048, "LAK": 0.086}, {"member": "6.25% of the In sites (1.9×10²¹ cm⁻³)", "note": "It takes the site In 24d, beside 6 O. Another site or form lies close, and the other methods might prefer it. In TASK its own states pin the Fermi level, so its carriers are a rough estimate, which is very sensitive to its bonds and the k-mesh. In r²SCAN and LAK it mixes so much with the band that its mass is rough.", "HSE06": 0.029, "r²SCAN": 0.193, "TASK": 0.122, "LAK": 0.197}], "agreement": {"margin": 0.01, "all methods": {"on_each_member's_sign": {"agree": 2, "disagree": 0, "too_close_to_tell": 1}, "on_each_pair's_order": {"agree": 3, "disagree": 0}}, "TASK against r²SCAN": {"on_each_member's_sign": {"agree": 3, "disagree": 0}, "on_each_pair's_order": {"agree": 3, "disagree": 0}, "mean_difference": -0.0433, "mean_absolute_difference_as_percent_of_the_mean_size": 40.2, "mean_absolute_difference_in_changes_between_members_as_percent_of_their_mean_size": 34.9}, "LAK against r²SCAN": {"on_each_member's_sign": {"agree": 3, "disagree": 0}, "on_each_pair's_order": {"agree": 3, "disagree": 0}, "mean_difference": 0.00167, "mean_absolute_difference_as_percent_of_the_mean_size": 3.4, "mean_absolute_difference_in_changes_between_members_as_percent_of_their_mean_size": 4.6}, "HSE06 against r²SCAN": {"on_each_member's_sign": {"agree": 1, "disagree": 0, "too_close_to_tell": 1}, "on_each_pair's_order": {"agree": 1, "disagree": 0}, "mean_difference": -0.127, "mean_absolute_difference_as_percent_of_the_mean_size": 90.1, "mean_absolute_difference_in_changes_between_members_as_percent_of_their_mean_size": 71.2}}}, {"quantity": "the Fermi level's depth into the conduction band, in eV", "methods_and_checks": ["Plane-wave PAW calculations in VASP 6.6.1 (our patched build) of ordered supercells with the undoped lattice, on r²SCAN's structures (with rVV10 in a layered host), with no spin–orbit coupling. Our own script unfolds their bands onto the host's. The rise of the absorption edge, or of the Fermi level over the valence edge, missed our check: for 10 donors in oxides and GaN, HSE06's was always above the measured one, by a median of 0.24 eV, or 82%, and the meta-GGAs' by 0.23 to 0.29 eV. It had the right order in 39 of the 41 pairs of one lab's samples that differ by over 0.05 eV. Between two shapes of cell, for 120 donors and acceptors in r²SCAN, the dopant's effect on the Fermi level differed by a median of 0.006 eV (2% of its depth), and for one in ten by over 0.04 eV (9%). Its effect on the mass differed by under 4% of the mass for nine in ten."], "members": [{"member": "1.56% of the In sites (4.8×10²⁰ cm⁻³)", "note": "It takes the site In 24d, beside 6 O. Another site or form lies close, and the other methods might prefer it. ", "r²SCAN": 0.821, "TASK": 0.736, "LAK": 0.791}, {"member": "3.12% of the In sites (9.5×10²⁰ cm⁻³)", "note": "It takes the site In 24d, beside 6 O. Another site or form lies close, and the other methods might prefer it. ", "HSE06": 1.177, "r²SCAN": 1.154, "TASK": 1.066, "LAK": 1.12}, {"member": "6.25% of the In sites (1.9×10²¹ cm⁻³)", "note": "It takes the site In 24d, beside 6 O. Another site or form lies close, and the other methods might prefer it. In TASK its own states pin the Fermi level, so its carriers are a rough estimate, which is very sensitive to its bonds and the k-mesh. In r²SCAN and LAK it mixes so much with the band that its mass is rough.", "HSE06": 1.569, "r²SCAN": 1.467, "TASK": 1.422, "LAK": 1.427}], "agreement": {"margin": 0.03, "all methods": {"on_each_member's_sign": {"agree": 3, "disagree": 0}, "on_each_pair's_order": {"agree": 3, "disagree": 0}}, "TASK against r²SCAN": {"on_each_member's_sign": {"agree": 3, "disagree": 0}, "on_each_pair's_order": {"agree": 3, "disagree": 0}, "mean_difference": -0.0727, "mean_absolute_difference_as_percent_of_the_mean_size": 6.3, "mean_absolute_difference_in_changes_between_members_as_percent_of_their_mean_size": 6.7}, "LAK against r²SCAN": {"on_each_member's_sign": {"agree": 3, "disagree": 0}, "on_each_pair's_order": {"agree": 3, "disagree": 0}, "mean_difference": -0.0347, "mean_absolute_difference_as_percent_of_the_mean_size": 3.0, "mean_absolute_difference_in_changes_between_members_as_percent_of_their_mean_size": 1.5}, "HSE06 against r²SCAN": {"on_each_member's_sign": {"agree": 2, "disagree": 0}, "on_each_pair's_order": {"agree": 1, "disagree": 0}, "mean_difference": 0.0625, "mean_absolute_difference_as_percent_of_the_mean_size": 4.8, "mean_absolute_difference_in_changes_between_members_as_percent_of_their_mean_size": 25.2}}}, {"quantity": "the electrons' optical mass, in free electron masses", "methods_and_checks": ["Plane-wave PAW calculations in VASP 6.6.1 (our patched build) of ordered supercells with the undoped lattice, on r²SCAN's structures (with rVV10 in a layered host), with no spin–orbit coupling. Our own script unfolds their bands onto the host's. The masses missed our check against measured plasma energies: for 10 pairs of host and dopant, HSE06's median error was 32%, and the meta-GGAs' 19 to 34%. In HSE06, Mo in In₂O₃ got no mass, and counts as a miss. P in Ge was within 1%, Sn in In₂O₃ about 10% too light, C in GaAs 45% too heavy, and Nb in SrTiO₃ 65% too light. Two labs' masses for Al in ZnO themselves differ by a factor of 1.8. Between two shapes of cell, for 120 donors and acceptors in r²SCAN, the dopant's effect on the Fermi level differed by a median of 0.006 eV (2% of its depth), and for one in ten by over 0.04 eV (9%). Its effect on the mass differed by under 4% of the mass for nine in ten."], "members": [{"member": "1.56% of the In sites (4.8×10²⁰ cm⁻³)", "note": "It takes the site In 24d, beside 6 O. Another site or form lies close, and the other methods might prefer it. ", "r²SCAN": 0.338, "TASK": 0.36, "LAK": 0.344}, {"member": "3.12% of the In sites (9.5×10²⁰ cm⁻³)", "note": "It takes the site In 24d, beside 6 O. Another site or form lies close, and the other methods might prefer it. ", "HSE06": 0.382, "r²SCAN": 0.405, "TASK": 0.419, "LAK": 0.409}, {"member": "6.25% of the In sites (1.9×10²¹ cm⁻³)", "note": "It takes the site In 24d, beside 6 O. Another site or form lies close, and the other methods might prefer it. In TASK its own states pin the Fermi level, so its carriers are a rough estimate, which is very sensitive to its bonds and the k-mesh. In r²SCAN and LAK it mixes so much with the band that its mass is rough.", "HSE06": 0.51, "r²SCAN": 0.617, "LAK": 0.642}], "agreement": {"margin": 0.04, "all methods": {"on_each_member's_sign": {"agree": 3, "disagree": 0}, "on_each_pair's_order": {"agree": 3, "disagree": 0}}, "LAK against r²SCAN": {"on_each_member's_sign": {"agree": 3, "disagree": 0}, "on_each_pair's_order": {"agree": 3, "disagree": 0}, "mean_difference": 0.0117, "mean_absolute_difference_as_percent_of_the_mean_size": 2.6, "mean_absolute_difference_in_changes_between_members_as_percent_of_their_mean_size": 7.5}, "TASK against r²SCAN": {"on_each_member's_sign": {"agree": 2, "disagree": 0}, "on_each_pair's_order": {"agree": 1, "disagree": 0}, "mean_difference": 0.018, "mean_absolute_difference_as_percent_of_the_mean_size": 4.8, "mean_absolute_difference_in_changes_between_members_as_percent_of_their_mean_size": 11.9}, "HSE06 against r²SCAN": {"on_each_member's_sign": {"agree": 2, "disagree": 0}, "on_each_pair's_order": {"agree": 1, "disagree": 0}, "mean_difference": -0.065, "mean_absolute_difference_as_percent_of_the_mean_size": 12.7, "mean_absolute_difference_in_changes_between_members_as_percent_of_their_mean_size": 39.6}}}, {"quantity": "the electrons' optical mass over that of the undoped host's rigid bands with as many, less one, in %", "methods_and_checks": ["Plane-wave PAW calculations in VASP 6.6.1 (our patched build) of ordered supercells with the undoped lattice, on r²SCAN's structures (with rVV10 in a layered host), with no spin–orbit coupling. Our own script unfolds their bands onto the host's. Between two shapes of cell, for 120 donors and acceptors in r²SCAN, the dopant's effect on the Fermi level differed by a median of 0.006 eV (2% of its depth), and for one in ten by over 0.04 eV (9%). Its effect on the mass differed by under 4% of the mass for nine in ten."], "members": [{"member": "1.56% of the In sites (4.8×10²⁰ cm⁻³)", "note": "It takes the site In 24d, beside 6 O. Another site or form lies close, and the other methods might prefer it. ", "r²SCAN": 3.0, "TASK": 4.0, "LAK": 3.0}, {"member": "3.12% of the In sites (9.5×10²⁰ cm⁻³)", "note": "It takes the site In 24d, beside 6 O. Another site or form lies close, and the other methods might prefer it. ", "HSE06": 2.0, "r²SCAN": 4.0, "TASK": 6.0, "LAK": 4.0}, {"member": "6.25% of the In sites (1.9×10²¹ cm⁻³)", "note": "It takes the site In 24d, beside 6 O. Another site or form lies close, and the other methods might prefer it. In TASK its own states pin the Fermi level, so its carriers are a rough estimate, which is very sensitive to its bonds and the k-mesh. In r²SCAN and LAK it mixes so much with the band that its mass is rough.", "HSE06": 16.0, "r²SCAN": 34.0, "LAK": 39.0}], "agreement": {"margin": 8.0, "all methods": {"on_each_member's_sign": {"agree": 1, "disagree": 0, "too_close_to_tell": 2}, "on_each_pair's_order": {"agree": 2, "disagree": 0, "too_close_to_tell": 1}}, "LAK against r²SCAN": {"on_each_member's_sign": {"agree": 1, "disagree": 0, "too_close_to_tell": 2}, "on_each_pair's_order": {"agree": 2, "disagree": 0, "too_close_to_tell": 1}, "mean_difference": 1.67, "mean_absolute_difference_as_percent_of_the_mean_size": 12.2, "mean_absolute_difference_in_changes_between_members_as_percent_of_their_mean_size": 16.1}, "TASK against r²SCAN": {"on_each_member's_sign": {"agree": 0, "disagree": 0, "too_close_to_tell": 2}, "on_each_pair's_order": {"agree": 0, "disagree": 0, "too_close_to_tell": 1}, "mean_difference": 1.5, "mean_absolute_difference_as_percent_of_the_mean_size": null, "mean_absolute_difference_in_changes_between_members_as_percent_of_their_mean_size": null}, "HSE06 against r²SCAN": {"on_each_member's_sign": {"agree": 1, "disagree": 0, "too_close_to_tell": 1}, "on_each_pair's_order": {"agree": 1, "disagree": 0}, "mean_difference": -10.0, "mean_absolute_difference_as_percent_of_the_mean_size": 52.6, "mean_absolute_difference_in_changes_between_members_as_percent_of_their_mean_size": 53.3}}}, {"quantity": "the rise of the vertical absorption edge with electrons, at the undoped lattice, in eV", "methods_and_checks": ["Plane-wave PAW calculations in VASP 6.6.1 (our patched build) of ordered supercells with the undoped lattice, on r²SCAN's structures (with rVV10 in a layered host), with no spin–orbit coupling. Our own script unfolds their bands onto the host's. None of these functionals has the carriers' dynamical screening, which narrows a real doped crystal's gap, and only the hybrid has part of their exchange. The rise of the absorption edge, or of the Fermi level over the valence edge, missed our check: for 10 donors in oxides and GaN, HSE06's was always above the measured one, by a median of 0.24 eV, or 82%, and the meta-GGAs' by 0.23 to 0.29 eV. It had the right order in 39 of the 41 pairs of one lab's samples that differ by over 0.05 eV."], "members": [{"member": "1.56% of the In sites (4.8×10²⁰ cm⁻³)", "note": "It takes the site In 24d, beside 6 O. Another site or form lies close, and the other methods might prefer it. ", "r²SCAN": 0.861, "TASK": 0.759, "LAK": 0.833}, {"member": "3.12% of the In sites (9.5×10²⁰ cm⁻³)", "note": "It takes the site In 24d, beside 6 O. Another site or form lies close, and the other methods might prefer it. ", "HSE06": 1.172, "r²SCAN": 1.241, "TASK": 1.115, "LAK": 1.203}, {"member": "6.25% of the In sites (1.9×10²¹ cm⁻³)", "note": "It takes the site In 24d, beside 6 O. Another site or form lies close, and the other methods might prefer it. In TASK its own states pin the Fermi level, so its carriers are a rough estimate, which is very sensitive to its bonds and the k-mesh. In r²SCAN and LAK it mixes so much with the band that its mass is rough.", "HSE06": 1.592, "r²SCAN": 1.655, "TASK": 1.537, "LAK": 1.616}], "agreement": {"margin": 0.03, "all methods": {"on_each_member's_sign": {"agree": 3, "disagree": 0}, "on_each_pair's_order": {"agree": 3, "disagree": 0}}, "TASK against r²SCAN": {"on_each_member's_sign": {"agree": 3, "disagree": 0}, "on_each_pair's_order": {"agree": 3, "disagree": 0}, "mean_difference": -0.115, "mean_absolute_difference_as_percent_of_the_mean_size": 9.2, "mean_absolute_difference_in_changes_between_members_as_percent_of_their_mean_size": 3.0}, "LAK against r²SCAN": {"on_each_member's_sign": {"agree": 3, "disagree": 0}, "on_each_pair's_order": {"agree": 3, "disagree": 0}, "mean_difference": -0.035, "mean_absolute_difference_as_percent_of_the_mean_size": 2.8, "mean_absolute_difference_in_changes_between_members_as_percent_of_their_mean_size": 1.4}, "HSE06 against r²SCAN": {"on_each_member's_sign": {"agree": 2, "disagree": 0}, "on_each_pair's_order": {"agree": 1, "disagree": 0}, "mean_difference": -0.066, "mean_absolute_difference_as_percent_of_the_mean_size": 4.6, "mean_absolute_difference_in_changes_between_members_as_percent_of_their_mean_size": 1.4}}}, {"quantity": "the lattice's mean linear strain over the dopants' density, in Å³", "methods_and_checks": ["r²SCAN in VASP 6.6.1 (our patched build): the stress of an ordered supercell, relaxed at the undoped lattice, over the host's stiffness. Against measured lattices, for 17 dopants in Si, Ge, diamond, GaAs, GaSb and two oxides, the median error in the strain over the dopants' density was 0.25 Å³, or 9%, with every sign right, which passed our check. In those oxides, Nb's in SrTiO₃ was 1% too large, and Sn's in In₂O₃ 37% too small. It has no layered host."], "members": [{"member": "1.56% of the In sites (4.8×10²⁰ cm⁻³)", "note": "It takes the site In 24d, beside 6 O. Another site or form lies close, and the other methods might prefer it. ", "r²SCAN": -0.81}, {"member": "3.12% of the In sites (9.5×10²⁰ cm⁻³)", "note": "It takes the site In 24d, beside 6 O. Another site or form lies close, and the other methods might prefer it. ", "r²SCAN": -0.83}, {"member": "6.25% of the In sites (1.9×10²¹ cm⁻³)", "note": "It takes the site In 24d, beside 6 O. Another site or form lies close, and the other methods might prefer it. In TASK its own states pin the Fermi level, so its carriers are a rough estimate, which is very sensitive to its bonds and the k-mesh. In r²SCAN and LAK it mixes so much with the band that its mass is rough.", "r²SCAN": -0.83}]}]}